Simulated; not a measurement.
{"formula": "Ba2NiRuSi2", "space_group": "P-4m2", "property": "one free layer's structure and bands, and the energy to peel it off the crystal", "method": {"name": "r²SCAN+rVV10", "program": "dft", "known_error": "In our tests its exfoliation energies lay within the wide scatter of measurements for three crystals and 35% under the one measurement for a fourth, and of gapless layers only graphene has been compared, whose work function it put 0.3 eV too low."}, "notes": ["The layer's values leave out spin–orbit coupling.", "The layer was relaxed with about 14 Å of vacuum between its images, keeping its symmetry, and wasn't tested for distortions or unstable vibrations. Its cell is converged to about 0.3% by its stress, with any steps made between relaxations in fixed cells.", "The space group and the ground state are the bulk crystal's, as are the sizes of the errors in the later notes, though their warnings about the method hold for the layer too."], "caution": "Some of these results are doubtful; see the notes after them.", "structure": {"free_layer": {"layer_group_in_its_standard_setting": "p-4m2", "cell": {"a": 4.019, "b": 4.019, "gamma": 90.0}, "columns": ["element", "x", "y", "height_Å"], "atoms": [["Ba", 0.5, 0.0, -2.857], ["Ba", 0.0, 0.5, 2.857], ["Ni", 0.0, 0.0, 0.0], ["Ru", 0.5, 0.5, 0.0], ["Si", 0.0, 0.5, -1.191], ["Si", 0.5, 0.0, 1.191]], "relaxed_in": "r²SCAN+rVV10"}, "bulk_crystal": {"cell": {"a": 4.008, "c": 9.965}, "sites": [["Ba", "2g", 0, 0.5, 0.2945], ["Ni", "1a", 0, 0, 0], ["Ru", "1b", 0.5, 0.5, 0], ["Si", "2g", 0, 0.5, 0.8808]], "relaxed_in": "r²SCAN+rVV10", "starting_structure": "a calculated one from the Open Quantum Materials Database"}}, "values": {"exfoliation_energy_meV_per_Å2": 42.7, "exfoliation_energy_meV_per_atom": 114, "layer_band_gap_eV": 0.0, "layer_states_at_fermi_level_per_eV_per_atom": 0.98, "layer_work_function_eV": 2.52, "layer_magnetic_order": null, "layer_thickness_between_outermost_nuclei_Å": 5.71, "layer_strain_when_freed_percent": 0.3, "layer_spacing_in_the_crystal_Å": 9.97, "shortest_contact_between_layers_Å": 4.98}, "ground_state": {"method": "r²SCAN+rVV10", "program": "dft", "energy_above_hull_meV_per_atom": 0, "magnetic_order": "ferromagnetic", "kind_of_order_is_decided_in_this_method": false}, "notes_on_the_results": {"notes": ["Those differ slightly, which adds to the error of any difference between the runs, and can by itself fail a check.", "The crystal's moments died in the free layer, and its values are without them. But its runs passed through a lower state on the way, so it may well be magnetic, and no order is given.", "The shortest contact between the crystal's layers is Ba–Ba, which may be partly a chemical bond, unlike those in the van der Waals crystals of our tests.", "The remaining notes are on the crystal's structure and ground state.", "The magnetic order is undecided, since a rougher run with opposed spins, which are slight within the atomic spheres, ended near or below parallel spins and wasn't followed up. DFT often gives a metal weak moments that the real one lacks, so this one's may not be real."]}, "run_times": {"this_property": ["r²SCAN+rVV10 single point, 2 runs (6 atoms, 1,372 k-points, spin-polarised): 20 to 32 s each on 16 vCPUs (AMD EPYC).", "r²SCAN+rVV10 single point, 5 runs (6 atoms, 196 k-points, cell with vacuum): from 32 s to 4.2 min (spin-polarised) on 4 vCPUs (AMD EPYC), summing to 15 min.", "r²SCAN+rVV10 relaxation in a fixed cell, 3 runs (6 atoms, 196 k-points, cell with vacuum): from 24 s (3 steps) to 35 s (4 steps) on 16 vCPUs (AMD EPYC), summing to 84 s.", "r²SCAN+rVV10 single point with band energies (6 atoms, 196 k-points, bands at 96 k-points, cell with vacuum): 21 s on 16 vCPUs (AMD EPYC).", "Together these used 1.7 vCPU-hours."]}}